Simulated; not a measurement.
{"formula": "Y2Co2Ag", "space_group": "P4/mbm", "property": "magnetic ground state among collinear orders", "method": {"name": "r²SCAN", "program": "dft", "known_error": "On metals of V to Ni other than oxides and halides in our tests, it told rightly whether a magnet has a net moment or is an antiferromagnet in 82 of 96, made strong magnets' net moments 14% too large on average, and gave moments to 13 of 22 that have no magnetic order. Its competing phases and elements may have used any of our builds. Put on one zero, their energies agreed within 0.13 meV per atom in nine of ten, but about one magnetic run in fifty ended in another state."}, "notes": ["The moments are spins alone, and a site's is that within a sphere whose radius is about 0.4 of its atom's shortest bond.", "Moments that are too large can reverse the polarisation's sign, as they do in iron.", "r²SCAN puts the magnetic metals Cr, Fe and Co too low in energy beside many of their compounds, so one that has been made can seem unstable, most of all where that element is among its competing phases.", "In our tests r²SCAN made most magnetic metals' net moments too large, a few by over half. A weak moment can be several times too large, and even a large one may not be real."], "caution": "Some of these results are doubtful; see the notes after them.", "values": {"magnetic_order": "ferromagnetic", "kind_of_order_is_decided_in_this_method": true, "net_moment_μB_per_formula_unit": 1.89, "magnetisation_T": 0.22, "site_moments_μB": {"Y": -0.17, "Co": 1.45}, "spin_polarisation_at_fermi_level_percent": -25, "list_of_orders": [{"order": "parallel spins", "energy_meV_per_magnetic_atom": 0}, {"order": "spins opposed in none of the Co–Co pairs at 2.27 Å, half at 3.71 Å and none at 4.18 Å", "energy_meV_per_magnetic_atom": 27}, {"order": "spins opposed in none of the Co–Co pairs at 2.27 Å, none at 3.71 Å and all at 4.18 Å", "energy_meV_per_magnetic_atom": 28}, {"order": "spins opposed in none of the Co–Co pairs at 2.27 Å, none at 3.71 Å and half at 4.18 Å", "energy_meV_per_magnetic_atom": 33}, {"order": "spins opposed in all of the Co–Co pairs at 2.27 Å, none at 3.71 Å and half at 4.18 Å", "energy_meV_per_magnetic_atom": 117}]}, "structure": {"cell": {"a": 7.298, "c": 3.71}, "sites": [["Y", "4g", 0.1819, 0.6819, 0], ["Co", "4h", 0.3901, 0.8901, 0.5], ["Ag", "2b", 0, 0, 0.5]], "relaxed_in": "r²SCAN", "starting_structure": "a calculated one from the Alexandria database"}, "ground_state": {"method": "r²SCAN", "program": "dft", "energy_above_hull_meV_per_atom": 135}, "notes_on_the_results": {"notes": ["By their coarse meshes of k-points, the list's energies can be several meV off.", "The polarisation is averaged over about 0.1 eV, and is negative since it favours the minority spin.", "This is the lowest state found from 13 collinear starts. The list's distances and energies, per Co, are from rougher runs with fewer k-points, on the structure relaxed from parallel spins. With the two compared states relaxed and with the full k-points, the best other state of short period (spins opposed in none of the pairs at 2.27 Å, none at 3.71 Å and all at 4.18 Å) lies 22 meV per Co higher. An order that turns over less often, as with two layers up and two down, or unevenly, as with one spin in four, lies closer to parallel spins, at +13.1 meV per Co with the full k-points, but isn't counted as the best other state. The list leaves out further states, from +74 up."]}}